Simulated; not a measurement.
{"series": "The residual resistivity of Al (fcc) with Ir on sites of Al", "what_changes": "their number", "about": "These values are gathered from the members' own records, and the series may have further members that aren't given here. A pair of members is compared in the methods that have both. The methods disagree on it if two put it in opposite orders, each by more than any stated margin, and it's otherwise too close to tell if one is within that margin. Signs are counted likewise. A percentage is null where the mean size is within the margin. Agreement between methods doesn't show that they're right.", "quantities": [{"quantity": "the residual resistivity, in µΩ·cm", "methods_and_checks": ["The Kubo–Greenwood formula on plane-wave DFT in VASP, with our own extrapolation from an added scattering rate η to none, in three random supercells of about 200 sites, with their atoms at rest after relaxations by a learned potential and then PBEsol. The cells' scatter leaves a value unsure by several per cent or more, in all the methods alike, so close members' order is unsure. We didn't calculate whether a crystal would hold so much disorder. We compared about 680 of our results with about 3 defects for each 100 sites, in PBEsol, with the dilute limit by another method and program, which they needn't match exactly. In hosts with ample carriers, about 530 defects with no spin gave a median of 0.99 times that limit, with four fifths between 0.78 and 1.22 times, and all between 0.3 and 2.5. Another 70 weak scatterers, whose limit is under 5 µΩ·cm, gave 0.8 to 2.3 times, and 34 that were run with spin 0.2 to 1.9. In semimetals and other hosts with few carriers, 46 gave 0.1 to 3.3 times. That leaves out the cases that we call unresolved and ten whose guests lay in another place, and no larger amount was compared. The functionals share these errors, so their spread is no bound on them. This method narrowly passed its lab check on crystals. r²SCAN (or PBEsol, for three with moments) was off by a factor of 1.32 on average, where our limit for passing is 1.35, against the measured residual resistivities of 21 crystals with 2 to 26% of vacancies or solutes. It gave 0.6 to 1.3 times the measured value, but 3.5 times for one nitride whose perfect crystal is unstable. It put in the right order all ten pairs that differ only in amount, and whose measured values differ by over 20%. None had interstitials or exchanged atoms, and none was of NiAl, TiN, Ru, Mo, Rh or Ir."], "members": [{"member": "2.9 for each 100 of all its sites", "r²SCAN": 12.0, "PBEsol": 11.5, "LDA": 11.2}, {"member": "12.0 for each 100 of all its sites", "r²SCAN": 58.4, "PBEsol": 55.8, "LDA": 55.0}], "agreement": {"margin": 2.0, "all methods": {"on_each_member's_sign": {"agree": 2, "disagree": 0}, "on_each_pair's_order": {"agree": 1, "disagree": 0}}, "PBEsol against r²SCAN": {"on_each_member's_sign": {"agree": 2, "disagree": 0}, "on_each_pair's_order": {"agree": 1, "disagree": 0}, "mean_difference": -1.55, "mean_absolute_difference_as_percent_of_the_mean_size": 4.4, "mean_absolute_difference_in_changes_between_members_as_percent_of_their_mean_size": 4.5}, "LDA against r²SCAN": {"on_each_member's_sign": {"agree": 2, "disagree": 0}, "on_each_pair's_order": {"agree": 1, "disagree": 0}, "mean_difference": -2.1, "mean_absolute_difference_as_percent_of_the_mean_size": 6.0, "mean_absolute_difference_in_changes_between_members_as_percent_of_their_mean_size": 5.6}}}]}